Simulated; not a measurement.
{"formula": "PdBe5", "space_group": "F-43m", "property": "phonon spectrum", "method": {"name": "harmonic phonons by finite displacements in r²SCAN", "program": "The DFT code for the forces and phonopy 4.13 for the interpolation, with our own scripts for the force constants and sums", "known_error": "In our tests on crystals that r²SCAN makes metals without moments, the entropy at 298 K was typically 2% from the measured one and at worst 13% too low (13 crystals), the highest optical frequency at Γ, without any longitudinal shift, typically 4% and at worst 14% (14), and the zone's boundary wasn't tested."}, "notes": ["The force constants are from frozen waves at 6 distinct wavevectors, on a superlattice that is at least 11 Å across.", "The electrons are smeared by 0.15 eV, which weakens any anomaly that comes from the Fermi surface.", "The sums over the modes are given whether or not the crystal survives to each temperature, and leave out anharmonicity, thermal expansion and the electrons' part.", "The k-points can move a metal's low modes far: in our tests a denser mesh raised one by half in one metal, and made a large imaginary one real in another.", "An instability that the Fermi surface causes between the calculated wavevectors could be missed, as could a weak one to a uniform strain.", "The Debye temperature is that of a Debye spectrum with the same mean frequency, and can lie far from the usual one, which rests on the sound waves.", "The dispersion's lines are in the reciprocal axes of the conventional cell, and run from Γ up to the wave that doubles the primitive cell. A point with * is interpolated, which is least sure for the lowest branches, and can make a real mode imaginary."], "structure": {"cell": {"a": 5.975}, "sites": [["Pd", "4a", 0, 0, 0], ["Be", "4c", 0.25, 0.25, 0.25], ["Be", "16e", 0.6248, 0.6248, 0.6248]], "relaxed_in": "r²SCAN", "starting_structure": "a calculated one from the Materials Project"}, "values": {"has_imaginary_modes": false, "highest_frequency_cm-1": 872, "optical_frequencies_at_gamma_cm-1": [282, 282, 282, 345, 345, 345, 391, 391, 391, 564, 564, 738, 738, 738, 872], "frequencies_at_zone_boundary_cm-1": {"X": [151, 151, 176, 335, 335, 361, 361, 381, 466, 466, 478, 482, 535, 576, 634, 634, 765, 809], "L": [153, 153, 184, 315, 315, 355, 367, 367, 393, 480, 480, 529, 529, 529, 693, 707, 707, 854]}, "dispersion_cm-1": {"(ζ, 0, 0)": {"ζ = 0": [0, 0, 0, 282, 282, 282, 345, 345, 345, 391, 391, 391, 564, 564, 738, 738, 738, 872], "ζ = 1/4*": [72, 72, 108, 289, 289, 314, 351, 351, 356, 394, 395, 395, 562, 572, 728, 728, 745, 867], "ζ = 1/2": [122, 122, 161, 306, 306, 365, 365, 374, 385, 410, 410, 420, 551, 585, 698, 698, 758, 851], "ζ = 3/4*": [145, 145, 174, 323, 323, 367, 367, 382, 429, 444, 444, 493, 524, 587, 657, 657, 764, 824], "ζ = 1": [151, 151, 176, 335, 335, 361, 361, 381, 466, 466, 478, 482, 535, 576, 634, 634, 765, 809]}, "(ζ, ζ, 0)": {"ζ = 0": [0, 0, 0, 282, 282, 282, 345, 345, 345, 391, 391, 391, 564, 564, 738, 738, 738, 872], "ζ = 1/4*": [99, 103, 133, 295, 299, 336, 350, 354, 368, 393, 401, 416, 562, 574, 719, 728, 741, 864], "ζ = 1/2": [152, 153, 175, 327, 339, 354, 376, 379, 395, 410, 427, 517, 532, 574, 686, 698, 739, 841], "ζ = 3/4*": [156, 168, 171, 339, 353, 357, 364, 397, 419, 441, 451, 510, 535, 569, 659, 664, 758, 808], "ζ = 1": [151, 151, 176, 335, 335, 361, 361, 381, 466, 466, 478, 482, 535, 576, 634, 634, 765, 809]}, "(ζ, ζ, ζ)": {"ζ = 0": [0, 0, 0, 282, 282, 282, 345, 345, 345, 391, 391, 391, 564, 564, 738, 738, 738, 872], "ζ = 1/8*": [66, 66, 93, 287, 287, 308, 346, 352, 352, 393, 393, 398, 566, 566, 733, 733, 738, 869], "ζ = 1/4*": [117, 117, 150, 299, 299, 348, 361, 366, 366, 407, 407, 430, 567, 567, 721, 721, 731, 863], "ζ = 3/8*": [145, 145, 176, 310, 310, 353, 369, 369, 387, 447, 447, 493, 551, 551, 710, 711, 711, 857], "ζ = 1/2": [153, 153, 184, 315, 315, 355, 367, 367, 393, 480, 480, 529, 529, 529, 693, 707, 707, 854]}}, "density_of_states": {"bin_width_cm-1": 50, "percent_of_modes": [0, 1, 4, 12, 0, 1, 10, 22, 9, 5, 8, 6, 0, 8, 6, 2, 4, 1]}, "mean_frequency_cm-1": 446, "mean_frequency_by_element_cm-1": {"Pd": 164, "Be": 503}, "debye_temperature_of_the_mean_frequency_K": 856, "widest_gap_cm-1": 98, "branch_groups": [{"branches": 3, "range_cm-1": [0, 184], "kinetic_energy_percent": {"Pd": 95}}, {"branches": 11, "range_cm-1": [282, 588], "kinetic_energy_percent": {"Be": 99}}, {"branches": 3, "range_cm-1": [634, 765], "kinetic_energy_percent": {"Be": 100}}, {"branches": 1, "range_cm-1": [796, 872], "kinetic_energy_percent": {"Be": 100}}], "zero_point_energy_meV_per_atom": 83.0, "vibrational_free_energy_meV_per_atom": {"50 K": 83, "100 K": 82, "200 K": 78, "298 K": 67, "600 K": 1, "1000 K": -140}, "vibrational_entropy_J_per_K_mol_atoms": {"50 K": 0.3, "100 K": 2.1, "200 K": 7.6, "298 K": 13.5, "600 K": 27.5, "1000 K": 39.4}, "isochoric_heat_capacity_J_per_K_mol_atoms": {"50 K": 1.1, "100 K": 4.5, "200 K": 12.2, "298 K": 17.0, "600 K": 22.4, "1000 K": 24.0}, "isochoric_specific_heat_at_298_K_J_per_g_K": 0.674, "mean_on_site_force_constant_N_per_m": {"Pd": 183, "Be": 148}, "rms_displacement_along_one_axis_at_298_K_Å": {"Pd": 0.056, "Be": 0.077}, "rms_displacement_along_one_axis_at_0_K_Å": {"Pd": 0.032, "Be": 0.064}}, "ground_state": {"method": "r²SCAN", "program": "dft", "energy_above_hull_meV_per_atom": 0, "magnetic_order": "none"}, "notes_on_the_results": {"notes": ["The zone's boundary is listed only where a wave doubles the cell. The softest mode there has 97% of its kinetic energy on Pd, and moves the atoms mostly across the wavevector. Pd moves furthest."]}, "run_times": {"this_property": ["r²SCAN single point (6 atoms, 12×12×12 k-mesh): 6 s on 4 vCPUs (AMD EPYC).", "r²SCAN single point, 24 runs: from 4 s (6 atoms, 12×12×12 k-mesh) to 41 s (24 atoms, 432 k-points) on 16 vCPUs, summing to 7.0 min.", "phonopy, phonon spectrum and thermal properties from given force constants (6 atoms): 1 s on 4 vCPUs (Intel Xeon).", "phonopy, phonon density of states from given force constants (6 atoms): 1 s on 4 vCPUs (Intel Xeon).", "phonopy, phonon dispersion from given force constants (6 atoms): 1 s on 4 vCPUs (Intel Xeon).", "Together these used 1.9 vCPU-hours."]}}